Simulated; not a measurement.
{"formula": "Ba3Np2VO9", "space_group": "P-3m1", "property": "band gap", "method": {"name": "HSE06, without phonons or spin–orbit coupling", "program": "dft", "known_error": "We have no test on such magnets, and in our tests on four magnetic dioxides of actinides HSE06 missed the measured gap by 0.3 eV on average."}, "notes": ["HSE06 can hold up moments and open a false gap in a compound that is really a metal, as many with one d electron or a mixed valence are.", "HSE06 with spin–orbit coupling isn't set up here for magnets.", "Spin–orbit coupling, which is left out, splits a partly filled f shell, and may change this gap markedly.", "The remaining notes are on the crystal's structure and ground state.", "A partly filled 5f shell has several states in r²SCAN, and a calculation can end in one that is up to 0.1 eV per atom above the lowest, with another gap and another ranking of the magnetic orders.", "The ground state's moments on neptunium are the spins alone, without the orbital moments that spin–orbit coupling brings. The real moments on neptunium, and their order, may be quite different, or they may vanish.", "r²SCAN puts the filled 5f levels of neptunium too high and the empty ones too low, which can close a gap, and then makes its magnetic order unreliable.", "Without a U, r²SCAN can turn an insulating oxide or halide with moments into a metal.", "r²SCAN can give a metal moments that are too large, or that the real one lacks, and can choose the wrong order."], "caution": "Some of these results are doubtful; see the notes after them.", "values": {"band_gap_eV": 0.84, "gap_type": "direct", "valence_top_at": "Γ", "conduction_bottom_at": "Γ", "least_direct_gap_eV": 0.84, "band_gap_with_spin_orbit_eV": null}, "structure": {"cell": {"a": 5.988, "c": 7.39}, "sites": [["Ba", "1a", 0, 0, 0], ["Ba", "2d", "1/3", "2/3", 0.3392], ["Np", "2d", "1/3", "2/3", 0.8171], ["V", "1b", 0, 0, 0.5], ["O", "3e", 0.5, 0, 0], ["O", "6i", 0.1577, 0.8423, 0.6559]], "relaxed_in": "r²SCAN", "starting_structure": "a calculated one from the Alexandria database"}, "ground_state": {"method": "r²SCAN", "program": "dft", "energy_above_hull_meV_per_atom": 68, "band_gap_eV": 0.0, "band_gap_with_spin_orbit_eV": 0.0, "magnetic_order": "ferromagnetic"}, "notes_on_the_results": {"notes": ["Both edges belong to the majority spin.", "HSE06's state is the lower of two that were found with the d or f orbitals filled differently, by 22 meV per atom.", "The structure was relaxed as a metal's, since r²SCAN leaves it no gap.", "The remaining notes are on the crystal's structure and ground state.", "The V ions lie on a symmetry axis and, by a rough count from the net moment, may have their d level partly filled, and no run started from a Jahn–Teller distortion that alternates from ion to ion. So r²SCAN could have missed a gap that needs such a distortion, or an order of the orbitals or charges."]}, "run_times": {"this_property": ["HSE06 single point with band energies (15 atoms, 100 k-points, bands at 8 k-points, spin-polarised): 19 min on 16 vCPUs (Intel Xeon).", "HSE06 single point with band energies, 2 runs (15 atoms, 100 k-points, spin-polarised): 6.7 min (bands at 8 k-points) and 7.0 min (bands at 10 k-points) on 32 vCPUs (Intel Xeon).", "PBEsol+U single point, 6 runs (15 atoms, 18 k-points, spin-polarised): 27 to 63 s each on 4 vCPUs (Intel Xeon), summing to 4.1 min.", "PBEsol+U search for the lowest filling of the orbitals (15 atoms, 18 k-points, spin-polarised, light settings): 5.7 min on 4 vCPUs (Intel Xeon).", "Together these used 13 vCPU-hours."]}}